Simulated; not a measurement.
{"title": "A matched pair for the selective deposition of Ru: Ru(tmm)(CO)₃, with BuSH as the inhibitor, on Ru(10-10) and on SiO₂", "precursor": "Ru(tmm)(CO)₃ [tricarbonyl(trimethylenemethane)ruthenium]", "inhibitor": "BuSH [butanethiol]", "series": ["Selective deposition: Ru(tmm)(CO)₃ [tricarbonyl(trimethylenemethane)ruthenium], after BuSH [butanethiol], on two surfaces. The first is each member in turn, and the second is amorphous SiO₂ with 4.1 OH per nm²"], "method": "Plane-wave PAW DFT, on periodic slabs. Learned potentials quenched any glass and proposed the poses and paths, and r²SCAN+rVV10 refined the lowest, so it gives the structures, bond lengths and charges. The other functionals' energies are single points on those structures, with hybrids only where the slab has a gap. A lower pose or path may exist, and only a few sorts of first reaction were searched. On a layer those were up to three sorts at what is left of the surface, and one attack on the inhibitor.", "known_errors": "Such calculations failed our test of whether they predict a measured selectivity. A kinetic rule, which we fixed beforehand, turned their energies into a call of growth on one surface, on the other, or with no selectivity. It was right for 22 of 50 published cases (44%), where always saying “no selectivity” is right for 25. Of the 25 selective cases it got 6 and had 3 backwards, and it called 9 of the other 25 selective. Where all the functionals agreed it was right for 19 of 38. On 24 further cases it got 11, as does that same guess. This tests the slabs, the energies and that rule together, and says nothing of any one energy's accuracy. The simpler comparisons of rates that are given here weren't tested themselves, and neither they nor the methods' agreement should be read as a forecast of whether or where a film grows. Each surface is one small, ideal patch, which is taken to stay as it is. A rate is that of the most reactive site that was found, however scarce, so a face with few such sites can seem as reactive as one with many. Steps, grain boundaries, dirt, later reactions, the precursor's decomposition in the gas and the growth of nuclei are left out, so a ratio of first steps' rates isn't a film's selectivity. This method's transition states missed our check against measurements: r²SCAN+rVV10 put 18 of 19, mostly of small molecules on silicon and metals, lower against the gas than experiments do, and was off by 0.38 eV on average (76% of their mean size, or 3.7 decades in a rate at 250 °C), and rev-vdW-DF2 by 0.30 eV (59%). A second check judged r²SCAN+rVV10's mean errors by pass marks that we fixed beforehand. Its measurements are mostly of small molecules, and its desorptions mostly of weakly bound ones, near 200 K. The 55 free-energy barriers to desorption from metals were 22% off, mostly too high, which passes, but is no better than guessing one value for all (rev-vdW-DF2 was 30% off, mostly too low, and misses). Without Au and Ag r²SCAN+rVV10's error is 32%, which would miss. The 31 on bare oxides and graphite were 18% off, which passes (rev-vdW-DF2 was 29% off, and misses). The 20 prefactors of desorption were 1.5 decades off, mostly too high, which only just passes, but is no better than guessing one value for all. The 16 free-energy barriers to a first reaction on metals were 26% off, mostly too low, which misses (rev-vdW-DF2 was 26% off, mostly too low, and misses). The 14 free-energy barriers to a layer's decomposition on metals were 51% off, mostly too high, which misses, and is no better than guessing one value for all (rev-vdW-DF2 was 50% off, and misses). The worst was four times too high, in a perfect layer that left its fragments no free site, and 3 more layers gave no value. The 10 chances that a precursor reacts at a collision were 4.2 decades off, too high in 8, which misses, and is no better than guessing one value for all (rev-vdW-DF2 was 4.0 decades off, too high in 8, and misses). About half of those references are our estimates from the dose that saturates a face, whereas the calculation is for its best site. The 12 chances that H₂ or CH₄ reacts at a collision with a metal were 1.6 decades off, too high in 12, which passes (rev-vdW-DF2 was 1.0 decades off, too high in 10, and passes). The 43 full layers' densities were 27% off, which misses. On metals the outcome was right for 42 of 43 molecules that react on heating, and 18 of 27 that leave whole, which misses. Another 5 of its slowest cases hadn't ended. No rate was checked for a precursor of Mo, Ru or Hf, on a native oxide, or for any precursor on a layer. The SiO₂ slab isn't in its lowest form. The values here count from the slab as it was prepared, unless they say otherwise.", "definitions": "Energies are electronic ones, in eV, with no zero-point term. A binding energy, a top and a reaction energy count from the surface and the molecule apart, and are negative where they lie lower. A reaction's top is its highest saddle, or what stands in for one, and its products may lie higher still. Its barrier is that top above the whole molecule's bound state, as it's given. No barrier was searched between that state and the gas or a path's start, so the desorption barrier is taken as the binding's size. A reaction's values are those of the site where its path was followed, and its product may lie lower at another. A table of the fastest reaction's rates takes each method's own fastest at each temperature. But on a layer each reaction's way in from the gas was followed too, and gives the top where it's the harder step. A layer's loss counts from the intact layer, with any co-reactant apart. It's that of one of the better-held molecules, so a weaker one may go sooner, and the last ones later. A method that has no value for it is given r²SCAN+rVV10's in the fates. Those and the uptakes are a freshly dosed layer's, before any co-reactant. A star marks what is bound to the surface, and ·H a molecule or ligand that has taken up a hydrogen.", "rates": {"about": "Rates are by transition-state theory, from each named method's energies on r²SCAN+rVV10's structures, with a value for each temperature. The spread is the range of the methods' logarithms. rev-vdW-DF2 and optB88-vdW are close kin, so their agreement shows little. Gases are ideal, with their translation, rigid rotation, symmetry number and spin. Calculated vibrations are r²SCAN+rVV10's harmonic ones, of the whole molecule and of the surface's light atoms that it engages. A small imaginary one counts as real, and any under 50 cm⁻¹ is raised to that. Estimated vibrations come from a rule of ours, which turns a gas's rigid motions into soft vibrations and is fitted to calculated ones, so their prefactors are only typical ones. On 919 calculated states, most of them outside that fit, it misses the free energy's thermal part by 12% on average (about 13-fold in a rate at 280 °C), and by far more with bulky ligands, so it's shifted to match a like calculated state where there is one. For a bulky precursor that is bonded or reacting on an insulator's layer, that shift instead comes from fits of ours to how tightly its structure is held, made on about 4,000 calculated states. With each face left out in turn, they miss those states' thermal part by 5% on average (about threefold in a rate at 250 °C). They're less sure in the most crowded states, and at a top that is no saddle. On a conductor's layer the same fits are used, and are less sure, since they were made on insulators. They're corrected there by half of their mean miss on the clean face, for that precursor or else for others. Every site is taken to cover 0.2 nm², to match the calculated one, to ignore its neighbours and to trap each molecule that strikes it while it's empty. Desorption follows from that by detailed balance. “At once” marks a constant over kT/h, about 10¹³ s⁻¹, where this theory fails and no spread is given. A reaction's rate is how fast an unreacted site is converted for good, if that were its only reaction. A product can fall back until its by-product leaves, or until a further step uses it up, which is assumed to take a second. Only the time that a site spends unreacted is counted, so a rate can exceed that step's. A reaction with no barrier, whose product lies below the bound molecule, is taken straight from the gas, with no wait as that molecule, so its rate is an upper limit. A layer's group that leaves as a molecule counts as lost only once it's in the gas. An H atom that splits off an arriving molecule on a metal is assumed not to return. The rate includes the wait for a molecule, so it can't exceed the collisions, and methods that all reach that limit may still differ on the barrier. Tunnelling, other conformers and a weakly bound molecule's free gliding are left out, so the spread isn't the whole error. These are single steps on an ideal face, and not rates of growth.", "celsius": [150, 250, 350], "pressures_Pa": {"precursor": 10, "inhibitor": 100}}, "surfaces": {"Ru(10-10)": {"is": "bare Ru(10-10)", "note": "In r²SCAN+rVV10 this slab is slightly lower with weak magnetic moments, which are probably an artefact of the functional.", "work_function_eV": {"r²SCAN+rVV10": 4.86}}, "SiO₂": {"is": "amorphous SiO₂ with 4.1 OH per nm²", "note": "This is one patch of 1.5 nm² of one glass, whose sites differ from each other and from other patches'. It has strained small rings, and hollows about 5 Å deep.", "its_form_here": "These are the values of another form of the surface, 0.02 eV below the prepared one in r²SCAN+rVV10, to which it relaxed once a molecule was taken off.", "slab's_band_edges_from_the_vacuum_eV": {"r²SCAN+rVV10": {"highest_filled": -7.92, "lowest_empty": -1.73}, "HSE06-D3(BJ)": {"highest_filled": -8.86, "lowest_empty": -1.55}}}}, "precursor_on_the_clean_surfaces": {"SiO₂": {"cell": "1.45 nm², 101 atoms before the gas, 1×1 k-points and 540 eV", "whole_molecule": {"held_by": "1 hydrogen bond between its O and the face's H", "shortest_distances_Å": {"its O to the face's H": 2.04}, "bader_charge_of_the_bound_molecule_e": 0.04, "binding_energy_eV": {"r²SCAN+rVV10": -0.86, "rev-vdW-DF2": -0.73, "optB88-vdW": -1.06, "HSE06-D3(BJ)": -0.93, "ωB97M-V": -0.89, "spread": "0.33 eV (38%)"}, "vibrations": "calculated", "desorption": {"log10_prefactor_per_second_at_250_C": 17.6, "log10_rate_constant_per_second": {"r²SCAN+rVV10": [8.8, 10.5, 11.6], "rev-vdW-DF2": [10.3, 11.7, 12.7], "optB88-vdW": [6.3, 8.5, 9.9], "HSE06-D3(BJ)": [7.9, 9.8, 11.0], "ωB97M-V": [8.4, 10.2, 11.4], "spread": [4.0, 3.2, 2.8]}}}, "fastest_reaction_by_r²SCAN+rVV10_at_250_C": {"equation": "O–H* + Ru(tmm)(CO)₃ → O–Ru(CO)₃(tmm·H)*", "doubts": ["Some of these results are doubtful; see the notes after them."], "sort": "addition of the face's O–H to its tmm ligand and its Ru", "lengths_at_its_top_Å": {"O–H, parting": 1.51, "H–C, forming": 1.3, "Ru–O, forming": 3.41}, "bader_charge_of_the_gas's_atoms_at_its_end_e": 0.73, "reaction_energy_eV": {"r²SCAN+rVV10": -1.23, "rev-vdW-DF2": -1.05, "optB88-vdW": -1.39, "HSE06-D3(BJ)": -1.19, "ωB97M-V": -1.33, "spread": "0.34 eV (28%)"}, "vibrations": "calculated", "log10_prefactor_per_second_at_250_C": 12.0, "notes_on_the_results": {"doubts": ["By r²SCAN+rVV10 at 250 °C its product mostly falls back, so its rate rests on the assumed further step, and would be higher if that is quicker.", "Its reaction energy is that of a lower form of the product, to which no way was calculated."]}}, "other_reactions": [{"equation": "Ru(tmm)(CO)₃ → Ru(tmm)(CO)₂* + CO", "doubts": ["Some of these results are doubtful; see the notes after them."], "r²SCAN+rVV10": {"reaction_energy_with_the_by_product_in_the_gas_eV": 0.93}, "notes_on_the_results": {"doubts": ["Its saddle is very loose, or another motion's."]}}]}}, "inhibitor_on_the_clean_surfaces": {"Ru(10-10)": {"cell": "0.92 nm², 64 atoms before the gas, 3×3 k-points and 510 eV", "whole_molecule": {"held_by": "2 bonds between its S and the face's Ru", "shortest_distances_Å": {"its S to the face's Ru": 2.3}, "bader_charge_of_the_bound_molecule_e": -0.03, "binding_energy_eV": {"r²SCAN+rVV10": -2.3, "rev-vdW-DF2": -2.08, "optB88-vdW": -2.04, "spread": "0.26 eV (11%)"}, "vibrations": "calculated", "desorption": {"log10_prefactor_per_second_at_250_C": 18.4, "log10_rate_constant_per_second": {"r²SCAN+rVV10": [-8.5, -3.3, 0.1], "rev-vdW-DF2": [-5.8, -1.2, 1.9], "optB88-vdW": [-5.4, -0.8, 2.3], "spread": [3.1, 2.5, 2.2]}}}, "fastest_reaction_by_r²SCAN+rVV10_at_250_C": {"equation": "BuSH → SBu* + H*, by S–H scission", "doubts": ["Some of these results are doubtful; see the notes after them."], "sort": "scission of its S–H bond", "bader_charge_of_the_gas's_atoms_at_its_end_e": -0.54, "vibrations": "calculated", "notes_on_the_results": {"doubts": ["No barrier was found on the path to its product, so its rate is an upper limit."]}}, "other_reactions": [{"equation": "BuSH → C₄H₉S* + H*, by C–H scission"}]}, "SiO₂": {"cell": "1.45 nm², 101 atoms before the gas, 1×1 k-points and 540 eV", "whole_molecule": {"held_by": "2 hydrogen bonds between its S and the face's H", "shortest_distances_Å": {"its S to the face's H": 2.17}, "bader_charge_of_the_bound_molecule_e": 0.09, "binding_energy_eV": {"r²SCAN+rVV10": -0.94, "rev-vdW-DF2": -0.9, "optB88-vdW": -1.14, "HSE06-D3(BJ)": -1.03, "ωB97M-V": -0.94, "spread": "0.24 eV (26%)"}, "vibrations": "calculated", "desorption": {"log10_prefactor_per_second_at_250_C": 17.4, "log10_rate_constant_per_second": {"r²SCAN+rVV10": [7.6, 9.5, 10.8], "rev-vdW-DF2": [8.1, 9.9, 11.1], "optB88-vdW": [5.2, 7.5, 9.1], "HSE06-D3(BJ)": [6.5, 8.6, 10.0], "ωB97M-V": [7.6, 9.5, 10.8], "spread": [2.9, 2.4, 2.0]}}}, "fastest_reaction_by_r²SCAN+rVV10_at_250_C": {"equation": "OH* + BuSH → SBu* + H₂O", "sort": "condensation of its S–H with the face's O–H group", "lengths_at_its_top_Å": {"S–H, parting": 1.68, "Si–O, parting": 1.74, "H–O, forming": 1.16, "Si–S, forming": 2.47}, "desorption_barrier_of_the_by_product_eV": {"r²SCAN+rVV10": 0.2, "rev-vdW-DF2": 0.06, "optB88-vdW": 0.13, "HSE06-D3(BJ)": 0.06, "ωB97M-V": 0.17, "spread": "0.14 eV (70%)"}, "vibrations": "calculated", "log10_prefactor_per_second_at_250_C": 11.9}, "other_reactions": [{"equation": "BuSH → SBu* + H*, by S–H scission, opening one of the face's Si–O bonds", "notes_on_the_results": {"doubts": ["At 250 °C its product mostly falls back.", "A path with a saddle 0.12 eV lower was passed over, for its poorer product or its other stages."]}}]}}, "inhibitor_layers": {"Ru(10-10)": {"form": "a layer of C₄H₉S from BuSH, held by S–Ru bonds (BuSH → C₄H₉S* + ½ H₂)", "doubts": ["Some of these results are doubtful; see the notes after them."], "molecules_in_the_cell": 6, "molecules_per_nm2": 6.5, "height_Å": 7.5, "bonds_to_the_face": {"S–Ru": {"for_each_molecule": 3.0, "mean_Å": 2.38}}, "share_of_the_face_hidden_from_above": 1.0, "widest_opening_from_above_Å": 0.1, "widest_opening_with_one_missing_Å": 1.0, "energy_of_adding_the_first_eV": {"r²SCAN+rVV10": -2.8, "rev-vdW-DF2": -2.6, "optB88-vdW": -2.61, "spread": "0.20 eV (7%)"}, "loss_by_heat": {"equation": "C₄H₉S* → C₄H₉* + S*", "doubts": ["Some of these results are doubtful; see the notes after them."], "reaction_energy_eV": {"r²SCAN+rVV10": 0.09, "rev-vdW-DF2": 0.07, "optB88-vdW": 0.07, "spread": "0.02 eV"}, "vibrations": "calculated and estimated", "log10_rate_of_crossing_its_top_per_molecule_per_second": {"r²SCAN+rVV10": [4.5, 6.3, 7.5], "rev-vdW-DF2": [5.8, 7.3, 8.4], "optB88-vdW": [6.4, 7.8, 8.8], "spread": [1.9, 1.5, 1.3]}, "notes_on_the_results": {"doubts": ["By r²SCAN+rVV10 at 250 °C its product mostly falls back, so its rate of crossing is an upper limit on its decomposing by this path.", "A stretch of its way has no located saddle, and a higher one may lie there.", "One of its bonds parts where no saddle was located, so its saddle is that of another stage.", "In C₄H₉S* → C₄H₉* + S* nothing was followed to the gas. Its products lie where the path ended, which may be far above their lowest places. So the molecule may decompose nearly as fast as it crosses that top.", "The layer is crowded, in that its weakest molecule gains 1.6 eV less than a lone one in r²SCAN+rVV10. Any one molecule's loss can relieve that, so a fast loss may only thin the layer."]}}, "notes_on_the_results": {"doubts": ["The single point of the cell with 4 molecules lies 0.16 eV below its relaxation's last energy, so the two are in unlike electronic states.", "The program warned of the layer with a hole (unconfirmed state)."]}}, "SiO₂": {"form": "a layer of C₄H₉S from BuSH, held by S–Si bonds, in place of some of the face's OH (BuSH + OH* → C₄H₉S* + H₂O)", "molecules_in_the_cell": 5, "molecules_per_nm2": 3.4, "height_Å": 3.5, "bonds_to_the_face": {"S–Si": {"for_each_molecule": 1.0, "mean_Å": 2.11}}, "share_of_the_face_hidden_from_above": 0.94, "widest_opening_from_above_Å": 1.6, "widest_opening_with_one_missing_Å": 2.4, "face's_protons_left_in_the_cell": {"O–H": 1}, "energy_of_adding_the_first_eV": {"r²SCAN+rVV10": 0.24, "rev-vdW-DF2": 0.19, "optB88-vdW": 0.06, "HSE06-D3(BJ)": 0.06, "ωB97M-V": 0.2, "spread": "0.18 eV (75%)"}, "notes_on_the_results": {"doubts": ["By r²SCAN+rVV10 this form wouldn't be taken up in 100 s at 100 Pa and then stay for a second, between 100 and 300 °C, so the layer may not form.", "At 200 °C, with the inhibitor at 100 Pa and what it gives off at 0.1 Pa, this layer's free energy is about 1.7 eV a cell above that of the clean face, by r²SCAN+rVV10 and a lone molecule's thermal terms. So it would fill only with more of the inhibitor, or less of that gas."]}}}, "precursor_on_a_full_layer": {"Ru(10-10)": {"note": "These take the layer as given, though r²SCAN+rVV10 doesn't show it to stay at 150 or 250 or 350 °C.", "cell": "0.92 nm², with 148 atoms in the slab and its layer, 3×3 k-points and a cutoff of 540 eV", "whole_molecule": {"held_by": "no bond or hydrogen bond, going by distances", "shortest_distances_Å": {"its O to an inhibitor's H": 2.55}, "height_of_its_Ru_above_the_undisturbed_layer's_highest_heavy_atom_Å": 3.8, "bader_charge_of_the_bound_molecule_e": -0.01, "binding_energy_eV": {"r²SCAN+rVV10": -0.24, "rev-vdW-DF2": -0.16, "optB88-vdW": -0.28, "spread": "0.12 eV (50%)"}, "vibrations": "estimated", "desorption": {"log10_rate_constant_per_second": {"r²SCAN+rVV10": ["at once", "at once", "at once"], "rev-vdW-DF2": ["at once", "at once", "at once"], "optB88-vdW": ["at once", "at once", "at once"]}}}}, "SiO₂": "It wasn't calculated, since this layer isn't shown to stay at any of these temperatures, by any of the methods."}, "precursor_on_a_layer_with_one_molecule_missing": {"Ru(10-10)": {"note": "These take the layer as given, though r²SCAN+rVV10 doesn't show it to stay at 150 or 250 or 350 °C.", "cell": "0.92 nm², with 134 atoms in the slab and its layer, 3×3 k-points and a cutoff of 540 eV", "whole_molecule": {"held_by": "no bond or hydrogen bond, going by distances", "shortest_distances_Å": {"its H to an inhibitor's H": 2.2}, "height_of_its_Ru_above_the_undisturbed_layer's_highest_heavy_atom_Å": 2.6, "bader_charge_of_the_bound_molecule_e": -0.01, "binding_energy_eV": {"r²SCAN+rVV10": -0.49, "rev-vdW-DF2": -0.41, "optB88-vdW": -0.65, "spread": "0.24 eV (49%)"}, "vibrations": "estimated", "desorption": {"log10_rate_constant_per_second": {"r²SCAN+rVV10": ["at once", "at once", "at once"], "rev-vdW-DF2": ["at once", "at once", "at once"], "optB88-vdW": [11.2, 12.4, "at once"]}}}, "notes_on_the_results": {"doubts": ["The search met a form of the layer that lies 0.36 eV below the one that it was given, and its energies count from that."]}}, "SiO₂": "It wasn't calculated, since this layer isn't shown to stay at any of these temperatures, by any of the methods."}, "comparison": {"about": "These are calculated steps on ideal slabs, and no forecast of whether or where a film grows, even where the methods agree. A rule that we built on such steps called 22 of 50 published cases of selective deposition rightly (44%), where always saying “no selectivity” gets 25. What follows comes from the same states as the rates above. The precursor's uptake is how often an empty site gains it for at least a second. Where the bound molecule stays that long, every collision is assumed to count, less any that a calculated saddle before that state turns back. Otherwise it's the collisions times the chance of its likeliest reaction that leaves its central atom there. It has a range where a product can fall back or carry that atom off, or where the whole molecule, if it ignored its neighbours, would fill most sites but leaves within a second, as the further step that uses that state up takes a second or no time. Where r²SCAN+rVV10 has a by-product leave within that second, its calculated exit is the further step, and gives no range. By our own criterion the inhibitor stays where a lone molecule takes the layer's form within 100 s at 100 Pa, and then can't return to the gas within a second. A form that loses an H to a metal, or an acidic one to a bare metallic nitride's N or a metal's adsorbed O (whose hop to the metal is assumed), stays instead unless it's over 0.2 eV uphill in free energy, with that H adsorbed or gone as H₂ at 0.1 Pa, and always where we lack the H's energy. The layer is then taken to be complete, unless heat removes one of its molecules, or takes one over the top of a scission on a metal (other than a β hydrogen's), within a second, which may only thin it, and the precursor then has no rate. Nor has it where a form that wouldn't last crosses such a top, or loses one of two fragments other than H, sooner than it returns to the gas. Otherwise, where no form stays the surface is taken to be clean, though a few molecules may still break there, and where only another form does, whose layer wasn't calculated, the precursor has no rate. A layer is full by our own cut-off on what a further molecule gains, and a missing molecule's site is as it was before the inhibitor came. Further bonds, cross-links and reactions of a molecule's leftover ligands are left out, and only a few sorts of loss were searched. A form that has given off a by-product is assumed not to return, though on a hydroxylated oxide it might, by taking a neighbouring OH's proton.", "the_inhibitor's_fate": {"Ru(10-10)": {"r²SCAN+rVV10": ["thins or decomposes", "thins or decomposes", "thins or decomposes"], "rev-vdW-DF2": ["thins or decomposes", "thins or decomposes", "thins or decomposes"], "optB88-vdW": ["thins or decomposes", "thins or decomposes", "thins or decomposes"]}, "SiO₂": {"r²SCAN+rVV10": ["reacts too slowly to stay", "reacts too slowly to stay", "reacts too slowly to stay"], "rev-vdW-DF2": ["reacts too slowly to stay", "reacts too slowly to stay", "reacts too slowly to stay"], "optB88-vdW": ["reacts too slowly to stay", "reacts too slowly to stay", "reacts too slowly to stay"], "HSE06-D3(BJ)": ["reacts too slowly to stay", "reacts too slowly to stay", "reacts too slowly to stay"], "ωB97M-V": ["reacts too slowly to stay", "reacts too slowly to stay", "reacts too slowly to stay"]}}, "log10_of_the_precursor's_uptake_on_Ru(10-10)_over_that_on_SiO₂": {"without the inhibitor": {"r²SCAN+rVV10": [7.6, 8.0, "7.0 to 9.6"], "rev-vdW-DF2": [8.5, "7.9 to 9.6", "7.5 to 11.0"], "optB88-vdW": [4.5, "4.7 to 6.4", "4.8 to 8.3"], "spread": [4.0, 3.3, 2.7]}}, "at_250_C": {"the inhibitor": "By r²SCAN+rVV10, on Ru(10-10) the inhibitor thins or decomposes, and on SiO₂ it reacts too slowly to stay. On Ru(10-10) heat breaks up a better-held molecule of the layer in very roughly 10^-6 s (C₄H₉S* → C₄H₉* + S*, +0.1 eV), though its fragments may rejoin. What that leaves can differ from the calculated gap.", "without the inhibitor": "By r²SCAN+rVV10, on Ru(10-10) the precursor binds by 5.1 eV and stays, and is assumed to be taken up at every collision, which is an upper limit, as any barrier on its way in is left out. On Ru(10-10) its bound state already has a bond far longer than in the gas, and so is partly reacted. On SiO₂ the precursor is taken up by reacting (O–H* + Ru(tmm)(CO)₃ → O–Ru(CO)₃(tmm·H)*), at about 10^-4 s⁻¹. Its calculated uptake is at least tenfold faster on Ru(10-10) by all 3 methods."}}}